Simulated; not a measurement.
{"material": "GaN with Zn on 18.8% of the cation sites and compensating vacancies on 6.25% of the N sites, stress-free", "series": ["Wurtzites with 9 Zn on cation sites and 3 anion vacancies, in a cell of 48 formula units, stress-free: the host changes", "GaN with 9 X on cation sites and 3 anion vacancies, in a cell of 48 formula units, stress-free: the element X changes", "GaN with 3n Zn on cation sites and n anion vacancies, in a cell of 48 formula units, stress-free: the number n changes"], "method": "Plane-wave PAW DFT in our DFT code, with static nuclei, in a neutral periodic cell of 48 formula units, Ga39Zn9N45. Structures were searched with the learned potential PET-MAD, which also proposed the steps, and relaxed on r²SCAN+rVV10's forces at the k-point (¼, ¼, ¼). Values in r²SCAN, PBEsol and LDA are each relaxed again in that functional, on its own lattice, and HSE06's are single points on the r²SCAN+rVV10 structures. Energies, gaps and charges are taken on four k-points that include Γ, after a search for lower electronic states, which also tries spin in the main method, and in the others if the gap is narrow. A gap is between the last filled and the first empty level there, a defect's included. The smooth cutoff is centred at 570 eV, or 510 eV in HSE06. The cell's size and c/a are free, and it keeps its hexagonal or cubic shape. The cations are in one fixed quasi-random arrangement. Coordinations are Hoppe's effective ones, with their weighted bond lengths. PET-MAD tried each compensating vacancy or guest anion on each site in turn, separately in each stress-free phase. The layered structure is the wurtzite's own cell, relaxed with each column's mean buckling held at zero, so it needn't be a minimum. Rock salt and zinc blende have a quasi-random arrangement of their own. Two cells' levels are lined up by the mean electrostatic potential at their N atoms. There is no vibrational, surface or interface energy.", "known_errors": ["The checks against measurements give mean differences, for r²SCAN+rVV10 unless another method is named. Our marks were set beforehand. A value's is in brackets, and changes between compositions or stresses have to be within 50% of their size, with 80% going the right way.", "The lattice constant a, against AlScN and GaScN films: 0.8% off on 13 values (mark 1%); the changes are 31% off; 9 of 9 go the right way. This met our marks.", "The ratio c/a, against AlScN, AlBN, GaScN and ZnMgO films: 0.9% off on 20 values (mark 1.5%); the changes are 33% off; 12 of 12 go the right way. This met our marks.", "The HSE06 gap, against AlScN, AlBN, AlYN and ZnMgO films: 12% off on 13 values (mark 10%); the changes are 39% off; 7 of 8 go the right way. This missed our marks.", "The dopant's share past which rock salt is lower than wurtzite, against where it first appears in films: 33% off on 4 values (mark 25%). This missed our marks. It's 49% against 35 to 40% in AlScN, 37% against 58% in ZnMgO, and 19% against 30% in AlCrN.", "Other dopants weren't checked, nor the effects of vacancies or strain.", "VASP's r²SCAN+rVV10 differs by 1% on 7 energies (of 339 meV per formula unit on average).", "In undoped crystals, on 33 energies (of 350 meV per formula unit on average), the differences from the RPA are 3% for r²SCAN+rVV10, 5% for r²SCAN, 9% for PBEsol, 6% for LDA and 4% for HSE06.", "A doped cell's stress-free phases are searched twice, the second time harder. So a lower form may remain.", "Another quasi-random arrangement of the dopants changed 36 energies between phases by 5% on average, and 27 meV per formula unit at most."], "doubts": ["Some of these results are doubtful; see the notes after them."], "energy_over_the_wurtzite_phase_meV_per_formula_unit": {"layered hexagonal (held flat)": {"r²SCAN+rVV10": 351.6, "r²SCAN": 361.7, "PBEsol": 339.4, "LDA": 351.8, "HSE06": 360.5, "methods_agree_on_the_sign": "yes"}, "rock salt": {"r²SCAN+rVV10": 638.3, "LDA": 635.4, "HSE06": 702.3, "methods_agree_on_the_sign": "yes among these, but there is no value in r²SCAN and PBEsol"}, "zinc blende": {"r²SCAN+rVV10": 31.6, "r²SCAN": 32.1, "PBEsol": 27.8, "LDA": 27.0, "HSE06": 39.9, "methods_agree_on_the_sign": "yes"}}, "lowest_of_these": {"r²SCAN+rVV10": "wurtzite", "r²SCAN": "wurtzite", "PBEsol": "wurtzite", "LDA": "wurtzite", "HSE06": "wurtzite"}, "changes": {"from": "GaN, stress-free", "the layered hexagonal (held flat) phase's energy over the wurtzite phase's, in meV per formula unit": {"r²SCAN+rVV10": -138.6, "r²SCAN": -133.7, "PBEsol": -128.7, "LDA": -135.2, "HSE06": -129.2, "methods_agree_on_the_sign": "yes"}, "the rock salt phase's energy over the wurtzite phase's, in meV per formula unit": {"r²SCAN+rVV10": -253.0, "LDA": -245.2, "HSE06": -252.8, "methods_agree_on_the_sign": "yes among these, but there is no value in r²SCAN and PBEsol"}, "the zinc blende phase's energy over the wurtzite phase's, in meV per formula unit": {"r²SCAN+rVV10": 17.9, "r²SCAN": 18.1, "PBEsol": 16.2, "LDA": 16.2, "HSE06": 21.0, "methods_agree_on_the_sign": "yes"}, "the wurtzite phase's gap, in eV": {"r²SCAN+rVV10": -1.64, "r²SCAN": -1.54, "PBEsol": -1.35, "LDA": -1.55, "HSE06": -1.71, "methods_agree_on_the_sign": "yes"}, "the wurtzite phase's last filled and first empty levels, in eV": {"HSE06": [0.32, -1.39]}}, "phases": {"wurtzite": {"search": "PET-MAD relaxed 211 starts, of which 211 kept this phase, and r²SCAN+rVV10 refined 5.", "r²SCAN+rVV10": {"a_A": 3.209, "c_A": 5.216, "c_over_a": 1.625, "mean_u": 0.3788, "least_and_most_buckling_of_a_column_A": [0.37, 0.72], "volume_per_cation_site_A3": 23.26, "by_element": {"Ga": {"coordination": 3.9, "bond_A": 1.937, "bader_charge_e": 1.65}, "Zn": {"coordination": 3.2, "bond_A": 1.965, "bader_charge_e": 1.05}, "N": {"coordination": 4.0, "bond_A": 1.941, "bader_charge_e": -1.64}}}, "r²SCAN": {"a_A": 3.218, "c_A": 5.228}, "PBEsol": {"a_A": 3.214, "c_A": 5.227}, "LDA": {"a_A": 3.183, "c_A": 5.18}, "gap_eV": {"r²SCAN+rVV10": 0.73, "r²SCAN": 0.82, "PBEsol": 0.54, "LDA": 0.58, "HSE06": 1.55}, "lowest_sites_found": [{"what": "anion vacancy", "bonded_sites": ["Ga", "Zn", "Zn", "Zn"], "nearest_dopant_A": 2.0, "nearest_vacancy_A": 5.6}, {"what": "anion vacancy", "bonded_sites": ["Ga", "Ga", "Zn", "Zn"], "nearest_dopant_A": 2.0, "nearest_vacancy_A": 5.6}, {"what": "anion vacancy", "bonded_sites": ["Ga", "Ga", "Zn", "Zn"], "nearest_dopant_A": 2.0, "nearest_vacancy_A": 5.6}]}, "layered hexagonal (held flat)": {"r²SCAN+rVV10": {"a_A": 3.351, "c_A": 4.598, "c_over_a": 1.372, "mean_u": 0.5, "least_and_most_buckling_of_a_column_A": [0.0, 0.0], "volume_per_cation_site_A3": 22.36, "by_element": {"Ga": {"coordination": 3.7, "bond_A": 1.955, "bader_charge_e": 1.68}, "Zn": {"coordination": 3.4, "bond_A": 2.007, "bader_charge_e": 1.09}, "N": {"coordination": 3.9, "bond_A": 1.961, "bader_charge_e": -1.68}}}, "r²SCAN": {"a_A": 3.355, "c_A": 4.631}, "PBEsol": {"a_A": 3.354, "c_A": 4.623}, "LDA": {"a_A": 3.324, "c_A": 4.572}, "gap_eV": {"r²SCAN+rVV10": 0.69, "r²SCAN": 0.76, "PBEsol": 0.45, "LDA": 0.53, "HSE06": 1.42}, "last_filled_and_first_empty_levels'_shifts_from_the_wurtzite_phase_eV": {"HSE06": [0.13, 0.0]}}, "rock salt": {"search": "PET-MAD relaxed 507 starts, of which 136 kept this phase, and r²SCAN+rVV10 refined 11.", "r²SCAN+rVV10": {"a_A": 4.252, "volume_per_cation_site_A3": 19.22, "by_element": {"Ga": {"coordination": 5.3, "bond_A": 2.072, "bader_charge_e": 1.71}, "Zn": {"coordination": 5.3, "bond_A": 2.17, "bader_charge_e": 1.17}, "N": {"coordination": 5.5, "bond_A": 2.084, "bader_charge_e": -1.71}}}, "LDA": {"a_A": 4.223}, "gap_eV": {"r²SCAN+rVV10": 1.26, "LDA": 0.94, "HSE06": 2.03}, "last_filled_and_first_empty_levels'_shifts_from_the_wurtzite_phase_eV": {"HSE06": [0.14, 0.62]}, "lowest_sites_found": [{"what": "anion vacancy", "bonded_sites": ["Ga", "Ga", "Ga", "Ga", "Zn", "Zn"], "nearest_dopant_A": 2.1, "nearest_vacancy_A": 3.0}, {"what": "anion vacancy", "bonded_sites": ["Ga", "Ga", "Ga", "Ga", "Ga", "Zn"], "nearest_dopant_A": 2.1, "nearest_vacancy_A": 3.0}, {"what": "anion vacancy", "bonded_sites": ["Ga", "Ga", "Ga", "Ga", "Ga", "Zn"], "nearest_dopant_A": 2.1, "nearest_vacancy_A": 3.0}]}, "zinc blende": {"search": "PET-MAD relaxed 211 starts, of which 211 kept this phase, and r²SCAN+rVV10 refined 14.", "r²SCAN+rVV10": {"a_A": 4.533, "volume_per_cation_site_A3": 23.29, "by_element": {"Ga": {"coordination": 3.8, "bond_A": 1.936, "bader_charge_e": 1.63}, "Zn": {"coordination": 3.3, "bond_A": 1.962, "bader_charge_e": 1.04}, "N": {"coordination": 3.9, "bond_A": 1.94, "bader_charge_e": -1.62}}}, "r²SCAN": {"a_A": 4.545}, "PBEsol": {"a_A": 4.541}, "LDA": {"a_A": 4.498}, "gap_eV": {"r²SCAN+rVV10": 0.86, "r²SCAN": 0.92, "PBEsol": 0.64, "LDA": 0.71, "HSE06": 1.67}, "last_filled_and_first_empty_levels'_shifts_from_the_wurtzite_phase_eV": {"HSE06": [-0.11, 0.01]}, "lowest_sites_found": [{"what": "anion vacancy", "bonded_sites": ["Ga", "Ga", "Zn", "Zn"], "nearest_dopant_A": 2.0, "nearest_vacancy_A": 3.2}, {"what": "anion vacancy", "bonded_sites": ["Ga", "Ga", "Zn", "Zn"], "nearest_dopant_A": 2.0, "nearest_vacancy_A": 3.2}, {"what": "anion vacancy", "bonded_sites": ["Ga", "Ga", "Zn", "Zn"], "nearest_dopant_A": 2.0, "nearest_vacancy_A": 7.2}]}}, "r²SCAN+rVV10_structure_of_the_wurtzite_phase": {"cell_A": [[9.628, 0.0, 0.0], [0.0, 11.117, 0.0], [0.0, 0.0, 10.433]], "fractional_positions": {"Ga": "0.9998 0.9972 0.9993; 0.1659 0.2484 0.0024; 0.9986 0.1641 0.2492; 0.1626 0.4158 0.2503; 0.0019 0.9992 0.4985; 0.1662 0.2500 0.4966; 0.9973 0.1629 0.7500; 0.1364 0.4003 0.7607; 0.9995 0.5045 0.0033; 0.1650 0.7507 0.0056; 0.0024 0.6688 0.2515; 0.1657 0.9141 0.2529; 0.0010 0.5019 0.4983; 0.1667 0.7524 0.5012; 0.0023 0.6700 0.7523; 0.1640 0.9172 0.7507; 0.5001 0.2478 0.0013; 0.3294 0.1626 0.2533; 0.4703 0.3970 0.2624; 0.5001 0.2462 0.5001; 0.3337 0.1660 0.7524; 0.3312 0.4968 0.0029; 0.4991 0.7169 0.0183; 0.4988 0.9194 0.2538; 0.5004 0.7483 0.4982; 0.5003 0.9236 0.7020; 0.8334 0.2498 0.9998; 0.6688 0.1653 0.2522; 0.6724 0.0000 0.4921; 0.8340 0.2494 0.5001; 0.6669 0.1662 0.7495; 0.8349 0.4166 0.7421; 0.6695 0.4985 0.9562; 0.8373 0.7523 0.0025; 0.8366 0.9169 0.2503; 0.6684 0.5007 0.4997; 0.8367 0.7495 0.5011; 0.6696 0.6731 0.7447; 0.8353 0.9166 0.7498", "Zn": "0.3045 0.0137 0.0112; 0.3290 0.0016 0.4947; 0.5240 0.3999 0.7550; 0.3297 0.6696 0.2569; 0.3310 0.5034 0.4720; 0.3329 0.6993 0.7606; 0.6943 0.0150 0.0131; 0.8616 0.4024 0.2635; 0.6707 0.6981 0.2652", "N": "0.0006 0.0007 0.1865; 0.1646 0.2490 0.1883; 0.9988 0.1661 0.4376; 0.1595 0.4140 0.4376; 0.9994 0.0013 0.6870; 0.1664 0.2490 0.6871; 0.0000 0.1663 0.9374; 0.1647 0.4164 0.9385; 0.0038 0.5041 0.1863; 0.1620 0.7527 0.1882; 0.0005 0.6660 0.4393; 0.1598 0.9146 0.4372; 0.0033 0.5025 0.6883; 0.1599 0.7533 0.6875; 0.9999 0.6659 0.9382; 0.1620 0.9120 0.9361; 0.3329 0.9993 0.1954; 0.5014 0.2454 0.1883; 0.3326 0.1747 0.4366; 0.5071 0.4133 0.4389; 0.3303 0.0012 0.6976; 0.4978 0.2429 0.6849; 0.3334 0.1744 0.9375; 0.4996 0.4174 0.9459; 0.3334 0.4936 0.1886; 0.4999 0.7558 0.1883; 0.3332 0.6726 0.4504; 0.5072 0.9148 0.4426; 0.5075 0.7553 0.6899; 0.3318 0.6629 0.9445; 0.6671 0.9995 0.1969; 0.8314 0.2457 0.1848; 0.6688 0.1672 0.4390; 0.8335 0.4166 0.4479; 0.6724 0.0028 0.6852; 0.8341 0.2502 0.6888; 0.6653 0.1733 0.9345; 0.8382 0.4164 0.9353; 0.8407 0.7520 0.1861; 0.6690 0.6654 0.4475; 0.8367 0.9150 0.4382; 0.6707 0.5054 0.6912; 0.8369 0.7514 0.6892; 0.6687 0.6681 0.9383; 0.8352 0.9135 0.9346"}}, "notes_on_the_results": {"doubts": ["In r²SCAN, the rock salt phase distorted past our own limit of 0.40 Å rms. It ended 0.67 Å rms from that lattice's sites.", "In PBEsol, the rock salt phase distorted past our own limit of 0.40 Å rms. It ended 0.66 Å rms from that lattice's sites."]}, "run_times": ["one phase's search with PET-MAD, and its r²SCAN+rVV10 relaxations in our DFT code, 6 runs (93 atoms): 731 to 8,083 s each on 8 vCPUs (AMD EPYC, Intel Xeon).", "one route's r²SCAN+rVV10 relaxations and elastic bands in our DFT code, with starts and steps from PET-MAD (93 atoms): 1,039 s on 8 vCPUs (AMD EPYC).", "r²SCAN+rVV10 single points in our DFT code, with a search for lower electronic states and Bader charges (93 atoms): 952 s on 8 vCPUs (AMD EPYC).", "the phases, bands and saddle relaxed again in r²SCAN, in our DFT code, with steps from PET-MAD (93 atoms): 1,500 s on 8 vCPUs (Intel Xeon).", "r²SCAN single points in our DFT code, with a search for lower electronic states (93 atoms): 158 s on 8 vCPUs (Intel Xeon).", "the phases, bands and saddle relaxed again in PBEsol, in our DFT code, with steps from PET-MAD (93 atoms): 563 s on 8 vCPUs (AMD EPYC).", "PBEsol single points in our DFT code, with a search for lower electronic states (93 atoms): 1,157 s on 8 vCPUs (Intel Xeon).", "the phases, bands and saddle relaxed again in LDA, in our DFT code, with steps from PET-MAD (93 atoms): 319 s on 8 vCPUs (AMD EPYC).", "LDA single points in our DFT code, with a search for lower electronic states (93 atoms): 427 s on 8 vCPUs (AMD EPYC).", "HSE06 single points in our DFT code, with a search for lower electronic states (93 atoms): 134 s on one H100."]}